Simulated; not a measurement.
{"formula": "InGaAlSb3", "space_group": "Imm2", "property": "quasiparticle band gap", "method": {"name": "G₀W₀ from r²SCAN, without phonons or spin–orbit coupling, but for the values that name the coupling", "program": "dft", "known_error": "In our tests on 16 semiconductors with heavy atoms, none an oxide, G₀W₀ from r²SCAN missed the measured band gap by 0.2 eV on average without spin–orbit coupling, and by 0.13 with it."}, "notes": ["For the gap with spin–orbit coupling, each band edge is moved as the coupling moves it in r²SCAN.", "The DFT code gives the quasiparticle levels, and our own scripts extrapolate them in plane waves and k-points and interpolate them onto a denser mesh of k-points."], "values": {"band_gap_eV": 0.98, "gap_type": "direct", "valence_top_at": "Γ", "conduction_bottom_at": "Γ", "least_direct_gap_eV": 0.98, "numerical_error_eV": 0.06, "quasiparticle_weight_at_valence_top": 0.77, "quasiparticle_weight_at_conduction_bottom": 0.78, "gap_between_the_same_states_in_r²SCAN_eV": 0.65, "gap_between_the_same_states_with_bare_exchange_eV": 5.0, "band_gap_with_spin_orbit_eV": 0.77, "least_direct_gap_with_spin_orbit_eV": 0.77}, "structure": {"cell": {"a": 4.417, "b": 4.424, "c": 18.834}, "sites": [["In", "2a", 0, 0, 0], ["Ga", "2a", 0, 0, 0.3305], ["Al", "2a", 0, 0, 0.6705], ["Sb", "2b", 0, 0.5, 0.2509], ["Sb", "2b", 0, 0.5, 0.5911], ["Sb", "2b", 0, 0.5, 0.9095]], "relaxed_in": "r²SCAN+rVV10", "starting_structure": "a calculated one from the Materials Project"}, "ground_state": {"method": "r²SCAN+rVV10", "program": "dft", "energy_above_hull_meV_per_atom": 13, "band_gap_eV": 0.63, "band_gap_with_spin_orbit_eV": 0.43, "magnetic_order": "none"}, "notes_on_the_results": {"notes": ["G₀W₀ starts from r²SCAN without rVV10, whose gap on this structure is 0.65 eV.", "On 147 k-points, with the screening and the empty bands cut off at 100 eV, G₀W₀'s gap is an unconverged 1.06 eV. Extrapolating the mesh, from 60 and 147 points, changes that by +0.03 eV. Extrapolating the basis, by runs with harder PAW files and cutoffs of up to 260 eV on a coarser mesh, and by a remainder that is fitted to higher cutoffs in small cells, changes it by −0.11 eV. The numerical error is about ±0.06 eV, mostly from the basis."]}, "run_times": {"this_property": ["G₀W₀@r²SCAN quasiparticle energies with their ground state, 2 runs (6 atoms): 29 s (60 k-points, 455 bands, 100 eV screening cutoff) and 44 s (2×2×2 k-mesh, 1,810 bands, 260 eV screening cutoff) on 16 vCPUs (AMD EPYC).", "G₀W₀@r²SCAN quasiparticle energies with their ground state (6 atoms, 147 k-points, 455 bands, 100 eV screening cutoff): 64 s on 60 vCPUs (Intel Xeon).", "G₀W₀@r²SCAN quasiparticle energies with their ground state, 3 runs (6 atoms, 2×2×2 k-mesh): from 11 s (455 bands, 100 eV screening cutoff) to 50 s (944 bands, 165 eV screening cutoff) on 4 vCPUs (AMD EPYC), summing to 90 s.", "r²SCAN+rVV10 single point with band energies (6 atoms, 147 k-points, bands at 46 k-points): 15 s on 4 vCPUs (AMD EPYC).", "r²SCAN single point, 2 runs (6 atoms): 11 s (48 k-points) and 31 s (200 k-points) on 4 vCPUs (AMD EPYC).", "r²SCAN single point with band energies, 2 runs (6 atoms, 147 k-points): 13 s (bands at 4 k-points) and 29 s (bands at 110 k-points) on 4 vCPUs (AMD EPYC).", "r²SCAN+SOC single point with band energies (6 atoms, 72 k-points, with a search for the band edges over many further k-points): 10 s on 16 vCPUs (AMD EPYC).", "Together these used 99 vCPU-minutes."]}}